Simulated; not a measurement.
{"formula": "Na4HgP2", "space_group": "R-3m", "property": "point defect", "of": {"defect": "interstitial H"}, "method": {"name": "HSE06 supercell at one k-point, with the atoms held where r²SCAN+rVV10 left them after a search in PBEsol, and corrected for its size", "program": "VASP 6.6.1, with our DFT code for the band gap and the permittivities, and pydefect 0.10.1 for the correction"}, "notes": ["Charges from +1 to −1 were calculated, in a supercell of 56 atoms whose images lie 9.9 Å apart. There, at one mean-value k-point, away from Γ, VASP relaxed ten defect structures with PBEsol, and then, with r²SCAN+rVV10, the best at each charge that the defect held. A relaxation stops, often at its first step in the second functional, once it is predicted to gain under 4 meV more in the first or 8 meV in the second, and that gain is counted. One that runs out of steps may have up to 50 meV left. The size correction (after Kumagai and Oba) uses a static permittivity of 6.9 to 11.9 by axis.", "Only its likeliest places were calculated, so a lower one may have been missed. Only the nearest neighbours are listed, so longer bonds may be left out.", "The remaining notes are on the crystal's structure and ground state.", "Without spin–orbit coupling, a narrow gap in r²SCAN+rVV10 of a compound of Sb, Te, Hg or Tl can be too wide as well as too narrow."], "caution": "Some of these results are doubtful; see the notes after them.", "structure": {"cell": {"a": 4.949, "c": 25.442}, "sites": [["Na", "6c", 0, 0, 0.2066], ["Na", "6c", 0, 0, 0.4019], ["Hg", "3a", 0, 0, 0], ["P", "6c", 0, 0, 0.0937]], "relaxed_in": "r²SCAN+rVV10", "starting_structure": "a measured one from the Crystallography Open Database"}, "values": {"host_band_gap_eV": 1.58}, "ground_state": {"method": "r²SCAN+rVV10", "program": "our DFT code", "energy_above_hull_meV_per_atom": 0, "magnetic_order": "none"}, "notes_on_the_results": {"notes": ["VASP then ran HSE06 on four of the defect's structures and on the perfect cell, with the atoms held. Those are the states that were stable in r²SCAN or might become so, and the hybrid hasn't tested any other charge. The valence-band top is the perfect cell's highest level, moved by r²SCAN's step from its k-point to the true top, and the gap of 1.6 eV is HSE06's by our DFT code. These values leave out spin–orbit coupling, which narrows the ground state's gap by 0.06 eV.", "As the Fermi level rises through the gap, the defect's charge seems to go from +1 to −1. (+1/−1) isn't settled: at a charge of 0, the study in r²SCAN, with self-interaction taken out, traps its electron, and the hybrid binds it less than that study does, and by under 0.6 eV if at all, on a structure from that study. Whatever that state's energy, the charges +1 and −1 cross 1.20 eV above the valence-band top and 0.38 eV below the conduction-band bottom, so the donor level is at least that deep. The charge of −1 may not be stable at all, since the state at a charge of 0 may lie lower.", "Counting from the valence-band top, the study from r²SCAN+rVV10's energies, in the same gap, has (+1/0) at 0.86 eV; (0/−1) unsettled at 1.27 eV. That study's energy at a charge of 0 isn't plain r²SCAN's, whose self-interaction tends to spread a carrier. The trapped electron's energy is taken from its orbital, as calculated in the same structure without that carrier. Not all of that study's levels are settled.", "At a charge of +1, it has 1 P at 1.44 Å. At a charge of −1, it has 2 Hg at 2.13 to 2.26 Å and 2 Na at 2.24 to 2.27 Å.", "With self-interaction taken out, the study in r²SCAN traps an electron 0.73 eV from the conduction-band bottom, at a charge of 0. Methods can differ by half an eV or more on such a carrier, even on one structure.", "These further numbers aren't settled. A state at a charge of 0 isn't counted, since a carrier is bound less than in r²SCAN with its self-interaction taken out. If it is counted, then by HSE06's own states, at +1, 0 and −1, the metastable (+1/0) lies 0.30 eV below the conduction-band bottom. The energy of so spread an electron depends on the cell. At its one k-point, the perfect crystal's lowest empty level lies 0.35 eV above the conduction-band bottom, and the electron gains up to 0.09 eV by exchange with itself."], "on_the_method": {"known_error": "This sort of defect wasn't checked systematically, but donors' levels deeper than 0.1 eV were 0.3 eV from measured ones on average, and anion vacancies' 0.5 eV."}}, "run_times": {"this_property": ["Our DFT code, r²SCAN single point, 2 runs (7 atoms): 5 s (50 k-points) and 8 s (256 k-points) on 4 vCPUs (AMD EPYC).", "Our DFT code, r²SCAN single point with band energies, 4 runs (7 atoms, 50 k-points): from 6 s (bands at 19 k-points) to 8 s (bands at 56 k-points) on 4 vCPUs (AMD EPYC), summing to 28 s.", "Our DFT code, HSE06 single point with band energies (7 atoms, 108 k-points, bands at 3 k-points): 36 s on 16 vCPUs (Intel Xeon).", "Our DFT code, r²SCAN single point with band energies (7 atoms, 108 k-points, bands at 4 k-points): 7 s on 4 vCPUs (Intel Xeon).", "Our DFT code, r²SCAN DFPT Γ-point phonons, permittivity and Born charges with their ground state (7 atoms, 108 k-points, further k-points of its own for the field's response): 50 s on 16 vCPUs (Intel Xeon).", "pydefect, finite-size charge corrections, 18 runs: 2 to 3 s each on 4 vCPUs, summing to 45 s.", "Its runs, timed or not, include those on the perfect crystal, and the semilocal search for the defect's structures."]}}